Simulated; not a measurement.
{"formula": "Rb6AuH2Cl3", "space_group": "C2/m", "property": "effective masses", "method": {"name": "r²SCAN+rVV10 without spin–orbit coupling or phonons, as the bare bands' conductivity masses, averaged over each edge's carriers at 300 K", "program": "The DFT code and BoltzTraP2 26.3.1", "known_error": "We have no test on bands as narrow as its holes', whose masses depend strongly on the functional, and whose real carriers often hop as small polarons, while in our tests the electrons' masses of 12 semiconductors were 8% off HSE06's."}, "notes": ["A carrier's mass is the harmonic mean over directions.", "The distance to the next band is the least at one k-point, among the states within 0.1 eV of the edge.", "Spin–orbit coupling on its heavy atoms can change the masses markedly.", "Values are capped at 50 mₑ. A heavier mass is only rough, and the interpolation's noise can make it far too light.", "Coordinates of k are in the reciprocal axes of the conventional cell.", "The remaining notes are on the crystal's structure and ground state.", "In our tests on compounds of Rh, Ir, Pd, Pt or Au with oxygen or a halogen, the gap in r²SCAN+rVV10 was typically 30 to 50% narrower than HSE06's, which may itself be too wide."], "values": {"electron_mass_mₑ": 0.9, "electron_masses_by_direction_mₑ": {"along b": 0.38, "at 11° from c": 2.1, "at 11° from the normal to the bc plane": 4.0}, "electron_density_of_states_mass_mₑ": 1.8, "effective_density_of_conduction_states_at_300_K_per_cm3": 6.1e+19, "conduction_bottom_at": "zone-boundary point k = (1, 0, −0.5)", "distance_to_the_next_conduction_band_eV": 0.23, "hole_mass_mₑ": 12, "hole_masses_by_direction_mₑ": {"along b": 5.0, "at 22° from [101]": 25, "at 19° from [10−1]": "over 50"}, "hole_density_of_states_mass_mₑ": 17, "effective_density_of_valence_states_at_300_K_per_cm3": 1.8e+21, "valence_top_at": "near k = (1, 0.37, 0)", "distance_to_the_next_valence_band_eV": 0.0}, "structure": {"cell": {"a": 19.87, "b": 4.55, "c": 9.191, "beta": 103.46}, "sites": [["Rb", "4i", 0.1716, 0, 0.0988], ["Rb", "4i", 0.1712, 0, 0.5736], ["Rb", "4i", 0.4924, 0, 0.7355], ["Au", "2a", 0, 0, 0], ["H", "4i", 0.3294, 0, 0.6599], ["Cl", "2c", 0, 0, 0.5], ["Cl", "4i", 0.3372, 0, 0.1694]], "relaxed_in": "r²SCAN+rVV10", "starting_structure": "a calculated one from the Alexandria database"}, "ground_state": {"method": "r²SCAN+rVV10", "program": "dft", "energy_above_hull_meV_per_atom": 44, "magnetic_order": "none"}, "notes_on_the_results": {"notes": ["Holes, whose edge lies at a point near k = (1, 0.37, 0): 5.04 mₑ along b, 25.1 at 22° from [101] and 480 at 19° from [10−1], with a harmonic mean of 12.5. Their density-of-states mass, with all bands and valleys, is 17.2 mₑ. At the edge's own wavevector, the next band lies 0.12 eV lower. Among the states within 0.1 eV of the edge, that vertical distance falls to zero."]}, "run_times": {"this_property": ["r²SCAN+rVV10 single point with band energies, 5 runs (12 atoms, 24 k-points): from 4 s (bands at 40 k-points) to 35 s (bands at 270 k-points) on 16 vCPUs, summing to 1.8 min.", "r²SCAN+rVV10 single point with band energies (12 atoms, 24 k-points, bands at 1 k-point): 13 s on 4 vCPUs (Intel Xeon).", "BoltzTraP2, band interpolation and Boltzmann transport (12 atoms, 4 bands, 532 irreducible k-points): 5 s on 4 vCPUs (AMD EPYC).", "Together these used 30 vCPU-minutes."]}}